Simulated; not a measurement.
{"formula": "Sc13Sn2", "space_group": "P-1", "property": "altermagnetism and spin splitting", "method": {"name": "r²SCAN", "program": "dft", "known_error": "Its classing of a given order agreed with a second analysis for all 137 antiferromagnets in our tests, so it is as sure as the calculated order and structure."}, "notes": ["The values leave out spin–orbit coupling."], "caution": "The crystal's structure or ground state is in some doubt; see the notes after the results.", "values": {"is_altermagnet": false, "largest_spin_moment_within_a_sphere_μB": 0.36}, "structure": {"cell": {"a": 6.27, "b": 7.887, "c": 8.153, "alpha": 67.34, "beta": 78.1, "gamma": 82.77}, "sites": [["Sc", "1a", 0, 0, 0], ["Sc", "2i", 0.1238, 0.4842, 0.7511], ["Sc", "2i", 0.206, 0.2182, 0.1596], ["Sc", "2i", 0.2679, 0.928, 0.5887], ["Sc", "2i", 0.3107, 0.6561, 0.9782], ["Sc", "2i", 0.3647, 0.4175, 0.3865], ["Sc", "2i", 0.4709, 0.1475, 0.7895], ["Sn", "2i", 0.0582, 0.7712, 0.3781]], "relaxed_in": "r²SCAN", "starting_structure": "a calculated one from the Alexandria database"}, "ground_state": {"method": "r²SCAN", "program": "dft", "energy_above_hull_meV_per_atom": 78, "magnetic_order": "antiferromagnetic", "kind_of_order_is_decided_in_this_method": false}, "notes_on_the_results": {"notes": ["In the calculated order, spins are parallel out to 3.31 Å, and opposed in all of the Sc2–Sc6 pairs at 3.37 Å and in all of the Sc7–Sc7 pairs at 3.39 Å. An element's sites are numbered as they come in the structure. The real crystal's pattern can be another.", "It isn't an altermagnet, since a translation takes one spin's atoms to the other's, which makes the two spins' bands the same at every k-point. None of the orders that were searched is one.", "The remaining notes are on the crystal's structure and ground state.", "The magnetic order is undecided, since the lowest states are too close to rank with confidence. DFT often gives a metal weak moments that the real one lacks, so this one's may not be real."]}}